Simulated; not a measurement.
{"formula": "Cs2Li2SiSe4", "space_group": "P-1", "property": "spin–orbit splittings at the band edges", "method": {"name": "r²SCAN with spin–orbit coupling", "program": "dft", "known_error": "In our tests on 11 semiconductors with no atom heavier than tellurium, r²SCAN's split-off energies were typically 5% under the measured ones (in Carrier and Wei, arXiv:cond-mat/0403409), while its gaps are usually too narrow, and its spin splittings have had only one test against measurement (Sakano et al., arXiv:1205.3005)."}, "notes": ["The bands, and so the gap, were made self-consistent with spin–orbit coupling, with no atom moved.", "The crystal has an inversion, which with time reversal keeps every level twofold, so no band's spins are split.", "Coordinates of k are in the reciprocal axes of the conventional cell.", "The remaining notes are on the crystal's structure and ground state.", "The gap in r²SCAN+rVV10 is typically 20 to 30% too narrow, by our tests."], "structure": {"cell": {"a": 7.068, "b": 7.084, "c": 10.889, "alpha": 75.33, "beta": 87.55, "gamma": 86.86}, "sites": [["Cs", "2i", 0.15, 0.4791, 0.2715], ["Cs", "2i", 0.2965, 0.2334, 0.9386], ["Li", "2i", 0.1916, 0.9287, 0.458], ["Li", "2i", 0.4425, 0.2742, 0.5852], ["Si", "2i", 0.3208, 0.8611, 0.733], ["Se", "2i", 0.131, 0.1199, 0.6226], ["Se", "2i", 0.1987, 0.7344, 0.9269], ["Se", "2i", 0.3447, 0.6301, 0.6152], ["Se", "2i", 0.3927, 0.0091, 0.2584]], "relaxed_in": "r²SCAN+rVV10", "starting_structure": "a guess, made by putting other elements into another crystal's structure, and relaxing or resizing it with learned potentials"}, "values": {"r²SCAN_gap_without_the_coupling_eV": 2.85, "r²SCAN_gap_with_the_coupling_eV": 2.82, "valence_top_at": "zone-boundary point k = (0.5, 0, 0)", "conduction_bottom_at": "Γ", "valence_spin_splitting_meV": 0, "valence_spin_splitting_coefficient_α_eV_Å": 0, "conduction_spin_splitting_meV": 0, "conduction_spin_splitting_coefficient_α_eV_Å": 0}, "ground_state": {"method": "r²SCAN+rVV10", "program": "dft", "energy_above_hull_meV_per_atom": 0, "magnetic_order": "none"}, "notes_on_the_results": {"notes": ["Without the coupling, neither edge is a threefold level that lies clear of the other bands, so no split-off energy is given."]}, "run_times": {"this_property": ["r²SCAN single point (18 atoms, 24 k-points): 29 s on 4 vCPUs (Intel Xeon).", "r²SCAN single point (18 atoms, 90 k-points): 31 s on 16 vCPUs (Intel Xeon).", "r²SCAN single point with band energies, 2 runs (18 atoms, 24 k-points): 15 s (bands at 29 k-points) and 23 s (bands at 104 k-points) on 16 vCPUs.", "r²SCAN+SOC single point with band energies (18 atoms, 24 k-points, with a search for the band edges over many further k-points): 39 s on 16 vCPUs (Intel Xeon).", "Together these used 31 vCPU-minutes."]}}